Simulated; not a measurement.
{"formula": "Sr3Zr2O7", "space_group": "I4/mmm", "property": "surface energy and band edges", "of": {"face": "(1 0 3)", "terminations": ["O, with Sr at 0.35 Å and ZrO at 1.07 Å beneath it as cut", "O, with ZrO at 1.07 Å beneath it as cut"]}, "method": {"name": "r²SCAN on a slab", "program": "dft"}, "notes": ["The cut isn't flat, but goes round some atoms.", "The cut breaks 27.8 Sr–O (2.40 to 2.94 Å) and 4.0 Zr–O (2.07 Å) bonds per nm², for the two new faces together.", "The slab's two sides differ, so its energy and stress are their means, and any pair of numbers is in the order of the terminations.", "The slab is bare and stoichiometric. A learned potential (PET-OMat) chose its cut.", "The remaining notes are on the crystal's structure and ground state.", "The gap in r²SCAN is typically 20 to 30% too narrow, by our tests."], "caution": "Some of these results are doubtful; see the notes after them.", "structure": {"cell": {"a": 4.138, "c": 20.958}, "sites": [["Sr", "2a", 0, 0, 0], ["Sr", "4e", 0, 0, 0.1863], ["Zr", "4e", 0, 0, 0.3999], ["O", "2b", 0, 0, 0.5], ["O", "4e", 0, 0, 0.3007], ["O", "8g", 0, 0.5, 0.0982]], "relaxed_in": "r²SCAN", "starting_structure": "a calculated one from the Materials Project", "slab": {"atoms": 60, "thickness_A": 17.8, "surface_cell": {"a": 4.14, "b": 12.35, "gamma": 99.6}}}, "values": {"mean_surface_energy_J_per_m2": null, "ionisation_energy_eV": null, "electron_affinity_eV": null}, "ground_state": {"method": "r²SCAN", "program": "dft", "energy_above_hull_meV_per_atom": 37, "magnetic_order": "none"}, "notes_on_the_results": {"notes": ["As cut, the slab has an electric field inside, from a polar cut or from charge that passes between its sides, and it wasn't relaxed. Another termination of this face needn't have one. Such a field tilts a slab's levels, and makes its energy depend on its thickness. So its figures are unreliable, and none is given as a value.", "The remaining notes are on the crystal's structure and ground state.", "Another structure of this formula, one built by analogy in space group Ccce, lies 21 meV per atom below the crystal."], "on_the_method": {"known_error": "None applies, since it gives no value."}}, "run_times": {"this_property": ["The learned potential PET-OMat, first guess at the structure, which DFT may not use (12 atoms): 13 s on 4 vCPUs (Intel Xeon).", "The learned potential PET-OMat, screening and relaxations of candidate slabs, 4 runs (at most 128 atoms): from 90 s (1 face) to 12 min (14 faces) on 16 vCPUs (AMD EPYC), summing to 19 min.", "r²SCAN relaxation in a fixed cell, 4 runs (cell with vacuum): from 29 s (12 atoms, 16 k-points, 6 steps) to 98 s (48 atoms, 9 k-points, 5 steps) on 4 vCPUs, summing to 4.2 min.", "r²SCAN single point, 7 runs: from 8 s (12 atoms, 75 k-points) to 59 s (48 atoms, 8 k-points, cell with vacuum) on 4 vCPUs, summing to 3.0 min.", "r²SCAN single point with band energies, 2 runs: 3 s (12 atoms, 49 k-points, bands at 1 k-point) and 1.9 min (24 atoms, 25 k-points, bands at 34 k-points, cell with vacuum) on 4 vCPUs.", "HSE06 single point with band energies (12 atoms, 49 k-points, bands at 2 k-points): 10 s on 16 vCPUs (AMD EPYC).", "r²SCAN single point, 4 runs: from 7 s (12 atoms, 9 k-points, cell with vacuum) to 24 s (60 atoms, 3 k-points, cell with vacuum) on 4 vCPUs (AMD EPYC), summing to 61 s.", "r²SCAN single point, 9 runs: from 18 s (48 atoms, 9 k-points, cell with vacuum) to 9.5 min (120 atoms, 35 k-points, cell with vacuum) on 16 vCPUs (AMD EPYC), summing to 19 min.", "HSE06 single point, 3 runs (cell with vacuum): from 11 s (12 atoms, 9 k-points) to 1.7 min (48 atoms, 9 k-points) on 16 vCPUs (AMD EPYC), summing to 2.5 min.", "r²SCAN relaxation in a fixed cell, 2 runs (cell with vacuum): 49 s (72 atoms, 9 k-points, 8 steps) and 49 s (96 atoms, 4 k-points, 9 steps) on 16 vCPUs (AMD EPYC).", "r²SCAN single point with band energies, 2 runs (cell with vacuum): 77 s (96 atoms, 5 k-points, bands at 15 k-points) and 1.8 min (72 atoms, 8 k-points, bands at 18 k-points) on 16 vCPUs (AMD EPYC).", "Together these used 13 vCPU-hours.", "These runs were for 5 cuts of its faces together."]}}